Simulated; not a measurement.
{"formula": "Ti4BN2", "space_group": "Cmcm", "property": "phonon-limited electrical resistivity", "method": {"name": "Harmonic phonons and their coupling to the electrons by linear response in r²SCAN, without spin–orbit coupling, and then the Boltzmann equation, whose result our own script scales to the converged plasma energy", "program": "dft", "known_error": "In our tests it gave 0.35 to 1.6 times the measured resistivities of 37 compounds, and typically 0.85 times."}, "notes": ["The mesh of phonons stands for a supercell 13 Å wide. The electrons' smearing of 0.4 eV, with which the phonons were calculated, can hide a weak charge-density wave. For the sums over the Fermi surface, the phonons and their coupling were interpolated onto a much denser mesh.", "The resistivity that is given without an axis is the inverse of the conductivity's mean over directions, the mean free path is a mean too, and the plasma energy a root mean square.", "In our tests on 20 superconductors, λ in r²SCAN was typically 1.5 times the value inferred from experiment."], "caution": "Some of these results are doubtful; see the notes after them.", "structure": {"cell": {"a": 3.047, "b": 9.879, "c": 10.212}, "sites": [["Ti", "4a", 0, 0, 0], ["Ti", "4c", 0, 0.4421, 0.25], ["Ti", "8f", 0, 0.2697, 0.6158], ["B", "4c", 0, 0.1064, 0.25], ["N", "8f", 0, 0.3642, 0.0632]], "relaxed_in": "r²SCAN", "starting_structure": "a calculated one from the Alexandria database"}, "values": {"resistivity_300K_microohm_cm": 39, "resistivity_by_axis_300K_microohm_cm": {"a": 29, "b": 44, "c": 52}, "resistivity_rise_300K_percent_per_K": 0.46, "resistivity_77K_microohm_cm": 2.6, "resistivity_of_8nm_wire_along_best_of_three_axes_300K_microohm_cm": 43, "current_weighted_mean_free_path_300K_nm": 5.7, "drude_lifetime_300K_fs": 15, "electronic_thermal_conductivity_by_wiedemann_franz_300K_W_per_m_K": 19, "plasma_energy_eV": 2.9, "plasma_energy_by_axis_eV": {"a": 3.4, "b": 2.7, "c": 2.5}, "root_mean_square_fermi_speed_1e6_m_per_s": 0.32, "states_of_both_spins_at_fermi_level_per_eV_per_atom": 0.34, "electron_phonon_coupling_lambda": 0.31, "transport_electron_phonon_coupling": 0.34, "phonon_energy_below_which_half_of_the_transport_coupling_lies_meV": 35, "phonon_energy_below_which_half_of_the_resistivity_at_77K_lies_meV": 21}, "ground_state": {"method": "r²SCAN", "program": "dft", "energy_above_hull_meV_per_atom": 26, "magnetic_order": "none"}, "notes_on_the_results": {"notes": ["The density of states is averaged over much less than 0.1 eV, and a mean over that range differs from it.", "In μΩ cm, the resistivity is 1207 times the transport coupling, λ_tr, over the square of the plasma energy in eV, times 0.81 for how fully 300 K excites the phonons, and times 0.98 for the rest: the current favours the states that scatter least, and the bands change within kT of the Fermi level. The rise with temperature and the value at 77 K are by Ziman's formula, which at 77 K lay 10 to 80% above the full Boltzmann equation in our tests.", "The wire is a square one along a, the best of three directions at right angles, whose walls scatter every electron diffusely. Wires in other directions may differ: in our two tests on cubic metals, they gave up to 7% more in NiAl, and about twice as much in ReO₃.", "The mean free path isn't scaled to the converged plasma energy, and its convergence with the mesh for the Fermi surface wasn't checked. With an eighth of the points on the mesh for the Fermi surface, the resistivity comes out within 1%, and the wire's differs by under 1%. The full mesh's density of states is within 3% of the converged one. The phonons' own mesh wasn't refined. At q = (0, 0, 0.5), q = (0, 1, 0.5) and q = (0.5, 0.5, 0) in the reciprocal axes of the cell that is given, where a distortion would double the primitive cell, the phonons are merely interpolated, so an instability there could be missed."]}, "run_times": {"this_property": ["r²SCAN single point, 2 runs (14 atoms): 4 s (80 k-points) and 23 s (640 k-points) on 4 vCPUs.", "r²SCAN relaxation (14 atoms, 240 k-points, 3 steps): 16 s on 4 vCPUs (Intel Xeon Platinum 8488C).", "r²SCAN DFPT electron–phonon coupling with its ground state, Boltzmann resistivity and Eliashberg equations (14 atoms, 96 k-points, 12-point q-mesh, 2,592-point fine k- and q-mesh): 6.9 h on 60 vCPUs (Intel Xeon).", "Together these used 416 vCPU-hours."]}}